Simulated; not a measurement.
{"formula": "LaNiPd2Ga4", "space_group": "R-3m", "property": "Bader charges", "method": {"name": "r²SCAN, with Bader's analysis of the density", "program": "our DFT code", "known_error": "In our tests on over 100 crystals, our DFT code's and VASP's mean charges of an element differed by 0.01 e in the median, and by about 0.3 e at most, in perchlorates, where our DFT code's match a calculation with all the electrons."}, "notes": ["Sites are numbered by element in the order of the structure's list, and are given only where an element's atoms differ by 0.05 e or more.", "A Bader charge is not an oxidation state: in a salt it's usually smaller, and in an alloy it also counts how the atoms share the space.", "Our own script averages the atoms' charges, and gives any maximum of the density on a bond between two like atoms of a non-metal or metalloid to those atoms.", "Electrons between the atoms, as in an electride, count as an atom's unless the density has a maximum there."], "structure": {"cell": {"a": 4.233, "c": 26.897}, "sites": [["La", "3a", 0, 0, 0], ["Ni", "3b", 0, 0, 0.5], ["Pd", "6c", 0, 0, 0.2332], ["Ga", "6c", 0, 0, 0.1359], ["Ga", "6c", 0, 0, 0.4066]], "relaxed_in": "r²SCAN", "starting_structure": "a calculated one from the Alexandria database"}, "values": {"mean_charges_e": {"La": 1.5, "Ni": -0.27, "Pd": -0.88, "Ga": 0.13}, "charges_of_unlike_sites_e": {"Ga1": 0.4, "Ga2": -0.14}, "mean_basin_volumes_Å3": {"La": 23.6, "Ni": 12.7, "Pd": 20.0, "Ga": 15.7}}, "ground_state": {"method": "r²SCAN", "program": "our DFT code", "energy_above_hull_meV_per_atom": 94, "magnetic_order": "none"}, "run_times": {"this_property": ["Our DFT code, r²SCAN single point with Bader charges (8 atoms, 722 k-points): 48 s on 4 vCPUs (Intel Xeon)."]}}